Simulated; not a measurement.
{"formula": "Sr3MgO", "space_group": "Pm-3m", "property": "plasma frequency and Fermi velocity", "method": {"name": "r²SCAN+rVV10", "program": "The DFT code and BoltzTraP2 26.3.1", "known_error": "In our tests on 28 metals, its plasma frequencies missed the measured ones by 13% in the median and were mostly too high, most of all in the magnets Fe and FeSn, at 1.7 and 2.6 times the measured."}, "notes": ["BoltzTraP2 interpolated the bands from 60 irreducible k-points. The sums over the Fermi surface are at 300 K, without spin–orbit coupling. The plasma frequency is Drude's, unscreened. All electrons are taken to have one mean free path λ, which isn't calculated. Correlations that make electrons heavier are left out.", "These are the figures of the magnetic order that is given, and can change much with that order."], "caution": "The crystal's structure or ground state is in some doubt; see the notes after the results.", "values": {"plasma_frequency_eV": 3.05, "rms_fermi_velocity_1e5_m_per_s": 3.81, "resistivity_times_mean_free_path_1e-16_ohm_m2": 22.8, "spin_polarisation_of_current_percent": -2}, "structure": {"cell": {"a": 5.282}, "sites": [["Sr", "3c", 0, 0.5, 0.5], ["Mg", "1a", 0, 0, 0], ["O", "1b", 0.5, 0.5, 0.5]], "relaxed_in": "r²SCAN+rVV10", "starting_structure": "a calculated one from the Alexandria database"}, "ground_state": {"method": "r²SCAN+rVV10", "program": "dft", "energy_above_hull_meV_per_atom": 68, "magnetic_order": "ferromagnetic", "kind_of_order_is_decided_in_this_method": false}, "notes_on_the_results": {"notes": ["The mean plasma frequency is 2.14 eV for the majority spin and 2.17 eV for the minority spin, which add in squares. In these sums the two spins have 0.42 and 0.30 states per eV and atom, with root-mean-square velocities of 3.51 and 4.19 × 10⁵ m/s. With one relaxation time, the current's spin polarisation is 2%, in favour of the minority spin.", "The remaining notes are on the crystal's structure and ground state.", "The magnetic order is undecided, since the lowest states are too close to rank with confidence. DFT often gives a metal weak moments that the real one lacks, so this one's may not be real."]}, "run_times": {"this_property": ["r²SCAN+rVV10 single point with band energies, 2 runs (5 atoms, 686 k-points, spin-polarised): 18 s (bands at 28 k-points) and 21 s (bands at 60 k-points) on 4 vCPUs (AMD EPYC).", "r²SCAN+rVV10 single point with band energies (5 atoms, 686 k-points, bands at 320 k-points, spin-polarised): 18 s on 16 vCPUs (AMD EPYC).", "BoltzTraP2, band interpolation and Boltzmann transport, 2 runs (5 atoms, 6 bands): 6 s (28 irreducible k-points) and 6 s (60 irreducible k-points) on 4 vCPUs (Intel Xeon).", "Together these used 8.2 vCPU-minutes."]}}